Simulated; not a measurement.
{"formula": "Zr2Pt2GaSb", "space_group": "I-42d", "property": "self-trapping of a carrier as a small polaron", "of": {"carrier": "hole"}, "method": {"name": "r²SCAN supercell at one k-point, searched from several distortions in PBEsol, with the carrier's self-interaction avoided by taking its energy from an orbital of the distorted, neutral cell and its forces from a run with a twentieth of it", "program": "VASP 6.6.1, with our DFT code for the permittivities", "known_error": "In 34 cases in oxides and halides, of which only three were free holes, it agreed with measurement on whether a carrier traps itself."}, "notes": ["The values leave out spin–orbit coupling.", "The remaining notes are on the crystal's structure and ground state.", "In an intermetallic compound, boride, carbide or silicide of a transition metal, the gap in r²SCAN can be too wide as well as too narrow.", "With spin–orbit coupling a gap in r²SCAN is usually too narrow, so it needn't be nearer the real one than the gap without."], "values": {"trapping_energy_eV": 0.0}, "structure": {"cell": {"a": 6.292, "c": 12.567}, "sites": [["Zr", "8c", 0, 0, 0.2446], ["Pt", "8d", 0.2443, 0.25, 0.125], ["Ga", "4a", 0, 0, 0], ["Sb", "4b", 0, 0, 0.5]], "relaxed_in": "r²SCAN", "starting_structure": "a calculated one from the Open Quantum Materials Database"}, "ground_state": {"method": "r²SCAN", "program": "our DFT code", "energy_above_hull_meV_per_atom": 0, "magnetic_order": "none"}, "notes_on_the_results": {"notes": ["The supercell has 60 atoms, and its images lie 11.8 Å apart. In that cell, at one mean-value k-point, away from Γ, VASP relaxed three starting distortions with PBEsol, in which none bound the hole, and then the likeliest of them with r²SCAN. In r²SCAN, at that k-point, the undistorted cell's highest filled orbital is 46% on Zr, 34% on Pt and 18% on Ga, counting only what lies within spheres about the atoms.", "No self-trapped hole was found. From the likeliest starting structure it spread too far to count as localised in both functionals, even when the forces that it exerts on the atoms were artificially increased. So the trapping energy is given as 0. A large polaron, wider than the cell, isn't ruled out.", "A starting distortion around a single atom was calculated for Zr, Pt and Ga, and for no other element. A lower state may have been missed, since the starting structures covered not the site of Sb. Much of the valence-band top lies on Pt."]}, "run_times": {"this_property": ["Our DFT code, r²SCAN single point (12 atoms, 36 k-points): 10 s on 4 vCPUs (AMD EPYC).", "Our DFT code, r²SCAN DFPT Γ-point phonons, permittivity and Born charges with their ground state (12 atoms, 5×5×5 k-mesh, further k-points of its own for the field's response): 69 s on 16 vCPUs (AMD EPYC)."]}}